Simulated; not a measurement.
{"formula": "LiVOF4", "space_group": "P2_1/c", "property": "refractive index and optical absorption", "method": {"name": "r²SCAN by independent particles, moved to HSE06's gap, without excitons, local fields, phonons or spin–orbit coupling", "program": "dft", "known_error": "In our tests on 54 crystals with direct gaps over 1.2 eV, it missed the refractive index measured below the gap by 3% on average, while Abbe numbers were about a quarter too high, and absorption near the edge was often only half the measured."}, "notes": ["The onsets share the error of HSE06's gap. In our tests on 35 oxides of early transition metals to which it gave over 4 eV, HSE06's gap was always wider than the measured one, mostly an edge of absorption, by 1.0 eV on average.", "Coordinates of k are in the reciprocal axes of the conventional cell.", "The remaining notes are on the crystal's structure and ground state.", "In a chromate or an alkali metal's vanadate, the gap in r²SCAN can be too wide, as four were by 15 to 23% in our tests."], "structure": {"cell": {"a": 5.339, "b": 4.831, "c": 12.355, "beta": 99.83}, "sites": [["Li", "4e", 0.1587, 0.2022, 0.3633], ["V", "4e", 0.3185, 0.172, 0.1387], ["O", "4e", 0.1483, 0.5845, 0.5989], ["F", "4e", 0.0906, 0.1142, 0.6968], ["F", "4e", 0.2704, 0.1139, 0.5189], ["F", "4e", 0.3761, 0.5689, 0.3861], ["F", "4e", 0.4225, 0.0612, 0.2857]], "relaxed_in": "r²SCAN", "starting_structure": "a guess, made by putting other elements into another crystal's structure, and relaxing or resizing it with learned potentials"}, "values": {"refractive_index_at_long_wavelengths": 1.71, "electronic_permittivity": 2.94, "refractive_index_at_589_nm": 1.75, "refractive_index_at_589_nm_by_polarisation": {"at 8° from c": 1.67, "nearly perpendicular to the bc plane": 1.76, "along b": 1.8}, "birefringence_at_long_wavelengths": 0.121, "birefringence_at_589_nm": 0.13, "abbe_number": 33, "onset_of_direct_absorption_at_1_per_μm_eV": 5.39, "onset_above_band_gap_eV": 0.07, "onset_of_direct_absorption_at_10_per_μm_eV": 5.72, "direct_absorption_at_589_nm_per_μm": 0, "efficiency_of_an_ideal_solar_cell_0.5_μm_thick_by_direct_absorption_percent": 0.0}, "ground_state": {"method": "r²SCAN", "program": "dft", "energy_above_hull_meV_per_atom": 0, "magnetic_order": "none"}, "notes_on_the_results": {"notes": ["Every transition is moved up by 1.59 eV, which makes the least direct gap 5.33 eV, as in HSE06. That is also its band gap, to within 0.02 eV.", "The transition across r²SCAN's least direct gap, at the zone-boundary point k = (0.5, 0, 0), is forbidden or nearly so: its Kane energy 2|p|²/m is under 0.01 eV. The first transition at that point whose mean Kane energy is 1 eV or more lies 1.01 eV higher.", "The polarisations' onsets lie close together: their spread, from where one reaches 1 per μm to where all do, is 0.03 eV.", "Up to 12 eV, the mean ε₂, smoothed by 0.1 eV, has peaks of 5.7 at 6.8 eV, 3.2 at 7.5 eV and 5.3 at 10.1 eV."]}, "run_times": {"this_property": ["HSE06 single point with band energies (28 atoms, 18 k-points, bands at 8 k-points): 53 s on 16 vCPUs (Intel Xeon).", "r²SCAN single point with independent-particle optics (28 atoms, 60 k-points, 30-point k-mesh for the optics, 193 bands, k·p interpolation between the k-points): 1.7 min on 4 vCPUs (Intel Xeon).", "r²SCAN single point with independent-particle optics (28 atoms, 60 k-points, 1 k-point for the optics, 65 empty bands): 25 s on 16 vCPUs (Intel Xeon).", "Together these used 27 vCPU-minutes."]}}